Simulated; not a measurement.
{"formula": "BaSrS2", "space_group": "P4/nmm", "property": "refractive index and optical absorption", "method": {"name": "r²SCAN+rVV10 by independent particles, moved to HSE06's gap, without excitons, local fields, phonons or spin–orbit coupling", "program": "dft", "known_error": "In our tests on 54 crystals with direct gaps over 1.2 eV, it missed the refractive index measured below the gap by 3% on average, while Abbe numbers were about a quarter too high, and absorption near the edge was often only half the measured."}, "notes": ["The onsets share the error of HSE06's gap. In our tests on 150 semiconductors to which it gave 1 to 4 eV, HSE06 missed the measured gap by 0.3 eV on average, and was up to about 1 eV too narrow in ionic ones.", "The remaining notes are on the crystal's structure and ground state.", "The gap in r²SCAN+rVV10 is typically 20 to 30% too narrow, by our tests."], "caution": "The crystal's structure or ground state is in some doubt; see the notes after the results.", "values": {"refractive_index_at_long_wavelengths": 2.09, "electronic_permittivity": 4.37, "refractive_index_at_589_nm": 2.18, "birefringence_at_long_wavelengths": 0.001, "birefringence_at_589_nm": 0.001, "abbe_number": 16, "onset_of_direct_absorption_at_1_per_μm_eV": 3.3, "onset_above_band_gap_eV": 0.13, "onset_of_direct_absorption_at_10_per_μm_eV": 3.79, "direct_absorption_at_589_nm_per_μm": 0, "efficiency_of_an_ideal_solar_cell_0.5_μm_thick_by_direct_absorption_percent": 2.2}, "structure": {"origin_choice": 2, "cell": {"a": 4.404, "c": 12.399}, "sites": [["Ba", "2c", 0.25, 0.25, 0.1291], ["Sr", "2c", 0.25, 0.25, 0.6209], ["S", "2c", 0.25, 0.25, 0.3815], ["S", "2c", 0.25, 0.25, 0.8672]], "relaxed_in": "r²SCAN+rVV10", "starting_structure": "a calculated one from the Open Quantum Materials Database"}, "ground_state": {"method": "r²SCAN+rVV10", "program": "dft", "energy_above_hull_meV_per_atom": 25, "magnetic_order": "none"}, "notes_on_the_results": {"notes": ["Every transition is moved up by 0.60 eV, which makes the least direct gap 3.17 eV, as in HSE06. That is also its band gap.", "The transition across r²SCAN+rVV10's least direct gap, at Γ, is forbidden or nearly so: its Kane energy 2|p|²/m is under 0.01 eV. The first transition at that point whose mean Kane energy is 1 eV or more lies 0.11 eV higher.", "Some polarisation reaches 1 per μm at 3.29 eV, and at 3.38 eV all of them do, a spread of 0.10 eV. By axis, it is first reached at 3.29 eV across c and 3.38 eV along c.", "Up to 10 eV, the mean ε₂, smoothed by 0.1 eV, has a peak of 6.7 at 7.6 eV.", "Sunlight (AM1.5G) offers 1.1 mA/cm² above the band gap of 3.17 eV, of which a film 500 nm thick on a mirror, with no reflection at its front, absorbs 0.8. With only the radiative loss of a perfect absorber with that gap, a film's efficiency would be 2.2%.", "The remaining notes are on the crystal's structure and ground state.", "Another structure of this formula, one from Alexandria in space group R-3m, lies 12 meV per atom below the crystal."]}, "run_times": {"this_property": ["HSE06 single point with band energies (8 atoms, 36 k-points, bands at 2 k-points): 14 s on 16 vCPUs (AMD EPYC).", "r²SCAN+rVV10 single point with independent-particle optics, 2 runs (8 atoms, 100 k-points): 15 s (1 k-point for the optics, 39 empty bands) and 2.7 min (63 empty bands, k·p interpolation between the k-points) on 4 vCPUs (AMD EPYC).", "Together these used 15 vCPU-minutes."]}}